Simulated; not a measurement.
{"formula": "ZrMnGa2", "space_group": "P4/mmm", "property": "optical response and colour of a metal", "method": {"name": "r²SCAN", "program": "dft", "known_error": "In our tests on 21 metals, its reflectance near 633 nm missed the measured one by 4 percentage points in the median, but by 19 to 28 in copper, TiN and AuAl₂, and in an earlier test by 38 in VN."}, "notes": ["The spectrum is that of independent particles, without local fields or spin–orbit coupling. The free electrons' damping isn't calculated, but taken as 0.1 eV. The transitions between bands are smeared by 0.1 eV, and their lifetimes, which would smooth peaks and dips, are left out.", "A reflectance is a flat surface's at normal incidence, and the colour is that of its mirror reflection in daylight. They and ε are means over polarisations. The film is free-standing and has that mean ε, and the sunlight is AM1.5G. The sphere is far smaller than the wavelength, and a value for a range is a mean over photon energy.", "These are the figures of the magnetic order that is given, and can change much with that order. The plasma energy and colour can be far off if the moments are false. Its magnetic order, with its orbitals, has less symmetry than the structure, and so adds to any difference between polarisations. Domains, or warmth, would average that part out.", "The lowest plasmon is taken as the first energy at which ε₁ rises through zero with an ε₂ under 2, or under 5 if that zero is sharp. The strongest peak of energy loss can lie far higher. Over 8 eV ε₁ often grazes zero, so the plasmon can be many eV wide, and another zero could have counted. Its energy hasn't been tested against measurement.", "The remaining notes are on the crystal's structure and ground state.", "r²SCAN can give a metal moments that are too large, or that the real one lacks, and can choose the wrong order."], "caution": "The crystal's structure or ground state is in some doubt; see the notes after the results.", "structure": {"cell": {"a": 4.134, "c": 3.949}, "sites": [["Zr", "1a", 0, 0, 0], ["Mn", "1c", 0.5, 0.5, 0], ["Ga", "2e", 0, 0.5, 0.5]], "relaxed_in": "r²SCAN", "starting_structure": "a calculated one from the Alexandria database"}, "values": {"unscreened_plasma_energy_of_free_electrons_eV": 3.48, "polarisation_of_plasmon_and_onset": "across c", "lowest_plasmon_eV": 15.29, "interband_onset_eV": null, "reflectance_percent": {"450 nm": 48, "550 nm": 52, "633 nm": 51, "650 nm": 51}, "permittivity_at_633_nm": {"ε1": 3.0, "ε2": 19}, "interband_ε2": {"0.5 eV": 49, "0.75 eV": 44, "1 eV": 43, "1.25 eV": 30, "1.5 eV": 26, "2 eV": 19, "3 eV": 15, "5 eV": 11}, "colour_CIELAB": {"L*": 77, "a*": -2, "b*": 3, "C*": 3}, "sunlight_absorbed_by_an_opaque_piece_percent": 44, "daylight_through_a_10_nm_film_percent": 23, "width_of_hyperbolic_range_eV": null, "absorption_of_a_small_sphere_in_water_um2_per_um3": {"400 to 700 nm": 14, "700 to 1350 nm": 5.0}, "mean_interband_ε2_from_800_to_2500_nm": 38}, "ground_state": {"method": "r²SCAN", "program": "dft", "energy_above_hull_meV_per_atom": 55, "magnetic_order": "antiferromagnetic"}, "notes_on_the_results": {"notes": ["The free electrons' plasma energy is 3.48 eV (3.6 across c and 3.3 along c). The plasmon is given for light polarised across c, where the crystal conducts best. That polarisation's ε₁ first rises through zero at 0.57 eV, but with an ε₂ of 48 that is too damped to count as a plasmon. The lowest zero that is sharp, or has little loss, is the plasmon at 15.29 eV.", "For light polarised across c, the ε₂ of the transitions between bands is already over 1 at 0.3 eV, the lowest energy that is looked at, so no onset is given. A clear window, in which it stays under 1 just above the plasmon, is looked for only where the plasmon lies under 5 eV.", "At 633 nm, depending on the polarisation, the reflectance runs from 49 to 52%, a contrast of 4 points by the unrounded values.", "The absorption of a small sphere of it in water has no strong, clear peak between 0.5 and 5 eV, but rises to 47 μm² per μm³ by 5 eV. The sphere's plasmon needs ε₁ near −3.5 and a small ε₂.", "From 0.40 eV to 1.85 eV, ε₁ is negative for one polarisation and positive for another, and that is the widest of several such stretches. But to count as hyperbolic it has to be larger in size than ε₂ in both, and no such range is 0.05 eV wide. Within that stretch it comes nearest at 0.60 eV, where ε is 1.6 + 47i across c and 0.26 + 65i along c.", "The order of its spins splits polarisations that the structure makes alike, so its contrast between polarisations and any hyperbolic range may owe something to that order, and aren't given as values.", "The remaining notes are on the crystal's structure and ground state.", "In its magnetic order, a distortion strains the crystal by up to 0.2%, which is averaged out in the structure that is given."]}, "run_times": {"this_property": ["r²SCAN single point with independent-particle optics (8 atoms, 1,536 k-points, 384-point k-mesh for the optics, 115 bands, k·p interpolation between the k-points, spin-polarised): 69 s on 16 vCPUs (AMD EPYC)."]}}